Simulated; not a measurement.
{"formula": "Sn4TeSe3", "space_group": "Pm", "property": "effective masses", "method": {"name": "r²SCAN+rVV10 without spin–orbit coupling or phonons, as the bare bands' conductivity masses, averaged over each edge's carriers at 300 K", "program": "The DFT code and BoltzTraP2 26.3.1", "known_error": "In our tests against HSE06 with spin–orbit coupling, r²SCAN's mean masses were 8% off for the electrons of 12 semiconductors and 13% off for the holes of nine, which were mostly too light."}, "notes": ["The layers lie in the ab plane.", "A carrier's mass is the harmonic mean over directions.", "The distance to the next band is the least at one k-point, among the states within 0.1 eV of the edge.", "Spin–orbit coupling on its heavy atoms can change the masses markedly.", "Coordinates of k are in the reciprocal axes of the conventional cell.", "The remaining notes are on the crystal's structure and ground state.", "Without spin–orbit coupling, a narrow gap in r²SCAN+rVV10 of a compound of Sb, Te, Hg or Tl can be too wide as well as too narrow."], "structure": {"cell": {"a": 4.674, "b": 4.191, "c": 11.659, "beta": 90.09}, "sites": [["Sn", "1a", 0, 0, 0], ["Sn", "1a", 0.2414, 0, 0.518], ["Sn", "1b", 0.4394, 0.5, 0.271], ["Sn", "1b", 0.7477, 0.5, 0.7769], ["Te", "1a", 0.8777, 0, 0.2507], ["Se", "1a", 0.3613, 0, 0.7504], ["Se", "1b", 0.3802, 0.5, 0.0362], ["Se", "1b", 0.8557, 0.5, 0.5462]], "relaxed_in": "r²SCAN+rVV10", "starting_structure": "a calculated one from the Materials Project"}, "values": {"electron_mass_mₑ": 0.26, "electron_masses_by_direction_mₑ": {"at 6° from a": 0.21, "along b": 0.24, "at 6° from the normal to the ab plane": 0.39}, "electron_mass_within_layers_mₑ": 0.22, "electron_density_of_states_mass_mₑ": 0.62, "effective_density_of_conduction_states_at_300_K_per_cm3": 1.2e+19, "conduction_bottom_at": "near k = (0, 0.33, 0.08)", "distance_to_the_next_conduction_band_eV": 0.18, "hole_mass_mₑ": 0.48, "hole_masses_by_direction_mₑ": {"along b": 0.21, "at 3° from the normal to the bc plane": 0.78, "at 3° from c": 6.6}, "hole_mass_within_layers_mₑ": 0.33, "hole_density_of_states_mass_mₑ": 1.1, "effective_density_of_valence_states_at_300_K_per_cm3": 3e+19, "valence_top_at": "near k = (0.43, 0, 0.3)", "distance_to_the_next_valence_band_eV": 0.37}, "ground_state": {"method": "r²SCAN+rVV10", "program": "dft", "energy_above_hull_meV_per_atom": 14, "magnetic_order": "none"}, "run_times": {"this_property": ["r²SCAN+rVV10 single point with band energies, 6 runs (8 atoms, 100 k-points): from 9 s (bands at 68 k-points) to 20 s (bands at 320 k-points) on 16 vCPUs (AMD EPYC), summing to 88 s.", "r²SCAN+rVV10 single point with band energies (8 atoms, 100 k-points, bands at 2 k-points): 14 s on 4 vCPUs (AMD EPYC).", "BoltzTraP2, band interpolation and Boltzmann transport (8 atoms, 4 bands, 691 irreducible k-points): 34 s on 4 vCPUs (AMD EPYC).", "Together these used 27 vCPU-minutes."]}}